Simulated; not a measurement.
{"title": "A matched pair for the selective deposition of Mo: MoCl₅, with no inhibitor, on Mo(110) and on fluorinated HfO₂", "precursor": "MoCl₅ [molybdenum pentachloride]", "co-reactant": "H₂ [hydrogen]", "series": ["Selective deposition: each precursor, with no inhibitor, on two surfaces. The first is bare Mo(110), and the second is amorphous HfO₂ with 6.7 F per nm²", "Selective deposition: MoCl₅ [molybdenum pentachloride], with no inhibitor, on two surfaces. The first is bare Mo(110), and the second is each member in turn"], "method": "Plane-wave PAW DFT, on periodic slabs. Learned potentials quenched any glass and proposed the poses and paths, and r²SCAN+rVV10 refined the lowest, so it gives the structures, bond lengths and charges. The other functionals' energies are single points on those structures, with hybrids only where the slab has a gap. A lower pose or path may exist, and only a few sorts of first reaction were searched.", "known_errors": "Such calculations failed our test of whether they predict a measured selectivity. A kinetic rule, which we fixed beforehand, turned their energies into a call of growth on one surface, on the other, or with no selectivity. It was right for 22 of 50 published cases (44%), where always saying “no selectivity” is right for 25. Of the 25 selective cases it got 6 and had 3 backwards, and it called 9 of the other 25 selective. Where all the functionals agreed it was right for 19 of 38. On 24 further cases it got 11, as does that same guess. This tests the slabs, the energies and that rule together, and says nothing of any one energy's accuracy. The simpler comparisons of rates that are given here weren't tested themselves, and neither they nor the methods' agreement should be read as a forecast of whether or where a film grows. Each surface is one small, ideal patch, which is taken to stay as it is. A rate is that of the most reactive site that was found, however scarce, so a face with few such sites can seem as reactive as one with many. Steps, grain boundaries, dirt, later reactions, the precursor's decomposition in the gas and the growth of nuclei are left out, so a ratio of first steps' rates isn't a film's selectivity. This method's transition states missed our check against measurements: r²SCAN+rVV10 put 18 of 19, mostly of small molecules on silicon and metals, lower against the gas than experiments do, and was off by 0.38 eV on average (76% of their mean size, or 3.7 decades in a rate at 250 °C), and rev-vdW-DF2 by 0.30 eV (59%). A second check judged r²SCAN+rVV10's mean errors by pass marks that we fixed beforehand. Its measurements are mostly of small molecules, and its desorptions mostly of weakly bound ones, near 200 K. The 55 free-energy barriers to desorption from metals were 22% off, mostly too high, which passes, but is no better than guessing one value for all (rev-vdW-DF2 was 30% off, mostly too low, and misses). Without Au and Ag r²SCAN+rVV10's error is 32%, which would miss. The 31 on bare oxides and graphite were 18% off, which passes (rev-vdW-DF2 was 29% off, and misses). The 20 prefactors of desorption were 1.5 decades off, mostly too high, which only just passes, but is no better than guessing one value for all. The 16 free-energy barriers to a first reaction on metals were 26% off, mostly too low, which misses (rev-vdW-DF2 was 26% off, mostly too low, and misses). The 14 free-energy barriers to a layer's decomposition on metals were 51% off, mostly too high, which misses, and is no better than guessing one value for all (rev-vdW-DF2 was 50% off, and misses). The worst was four times too high, in a perfect layer that left its fragments no free site, and 3 more layers gave no value. The 10 chances that a precursor reacts at a collision were 4.2 decades off, too high in 8, which misses, and is no better than guessing one value for all (rev-vdW-DF2 was 4.0 decades off, too high in 8, and misses). About half of those references are our estimates from the dose that saturates a face, whereas the calculation is for its best site. The 12 chances that H₂ or CH₄ reacts at a collision with a metal were 1.6 decades off, too high in 12, which passes (rev-vdW-DF2 was 1.0 decades off, too high in 10, and passes). The 43 full layers' densities were 27% off, which misses. On metals the outcome was right for 42 of 43 molecules that react on heating, and 18 of 27 that leave whole, which misses. Another 5 of its slowest cases hadn't ended. No rate was checked for a precursor of Mo, Ru or Hf, on a native oxide, or for any precursor on a layer. The fluorinated HfO₂ slab isn't in its lowest form. The values here count from the slab as it was prepared, unless they say otherwise.", "definitions": "Energies are electronic ones, in eV, with no zero-point term. A binding energy, a top and a reaction energy count from the surface and the molecule apart, and are negative where they lie lower. A reaction's top is its highest saddle, or what stands in for one, and its products may lie higher still. Its barrier is that top above the whole molecule's bound state, as it's given. No barrier was searched between that state and the gas or a path's start, so the desorption barrier is taken as the binding's size. A reaction's values are those of the site where its path was followed, and its product may lie lower at another. A table of the fastest reaction's rates takes each method's own fastest at each temperature. A star marks what is bound to the surface, and ·H a molecule or ligand that has taken up a hydrogen.", "rates": {"about": "Rates are by transition-state theory, from each named method's energies on r²SCAN+rVV10's structures, with a value for each temperature. The spread is the range of the methods' logarithms. rev-vdW-DF2 and optB88-vdW are close kin, so their agreement shows little. Gases are ideal, with their translation, rigid rotation, symmetry number and spin. Calculated vibrations are r²SCAN+rVV10's harmonic ones, of the whole molecule and of the surface's light atoms that it engages. A small imaginary one counts as real, and any under 50 cm⁻¹ is raised to that. Every site is taken to cover 0.2 nm², to match the calculated one, to ignore its neighbours and to trap each molecule that strikes it while it's empty. Desorption follows from that by detailed balance. “At once” marks a constant over kT/h, about 10¹³ s⁻¹, where this theory fails and no spread is given. A reaction's rate is how fast an unreacted site is converted for good, if that were its only reaction. A product can fall back until its by-product leaves, or until a further step uses it up, which is assumed to take a second. Only the time that a site spends unreacted is counted, so a rate can exceed that step's. A reaction with no barrier, whose product lies below the bound molecule, is taken straight from the gas, with no wait as that molecule, so its rate is an upper limit. An H atom that splits off an arriving molecule on a metal is assumed not to return. The rate includes the wait for a molecule, so it can't exceed the collisions, and methods that all reach that limit may still differ on the barrier. Tunnelling, other conformers and a weakly bound molecule's free gliding are left out, so the spread isn't the whole error. These are single steps on an ideal face, and not rates of growth.", "celsius": [250, 400, 550], "pressures_Pa": {"precursor": 10, "co-reactant": 100}}, "surfaces": {"Mo(110)": {"is": "bare Mo(110)", "work_function_eV": {"r²SCAN+rVV10": 4.74}}, "fluorinated HfO₂": {"is": "amorphous HfO₂ with 6.7 F per nm²", "note": "This is one patch of 1.2 nm² of one glass, whose sites differ from each other and from other patches'.", "slab's_band_edges_from_the_vacuum_eV": {"r²SCAN+rVV10": {"highest_filled": -7.09, "lowest_empty": -2.74}, "HSE06-D3(BJ)": {"highest_filled": -7.78, "lowest_empty": -2.33}}}}, "precursor_on_the_clean_surfaces": {"Mo(110)": {"cell": "1.12 nm², 64 atoms before the gas, 3×3 k-points and 510 eV", "doubts": ["Some of these results are doubtful; see the notes after them."], "whole_molecule": {"held_by": "4 bonds between its Mo and the face's Mo and 8 bonds between its Cl and the face's Mo", "shortest_distances_Å": {"its Mo to the face's Mo": 2.58, "its Cl to the face's Mo": 2.41}, "its_most_stretched_bond": "Mo–Cl, by 16%", "bader_charge_of_the_bound_molecule_e": -1.8, "binding_energy_eV": {"r²SCAN+rVV10": -6.78, "rev-vdW-DF2": -6.31, "optB88-vdW": -6.23, "spread": "0.55 eV (8%)"}, "vibrations": "calculated", "desorption": {"log10_prefactor_per_second_at_400_C": 17.4, "log10_rate_constant_per_second": {"r²SCAN+rVV10": [-46.6, -32.3, -23.3], "rev-vdW-DF2": [-42.0, -28.8, -20.4], "optB88-vdW": [-41.3, -28.2, -19.9], "spread": [5.3, 4.1, 3.4]}}}, "fastest_reaction_by_r²SCAN+rVV10_at_400_C": {"equation": "MoCl₅ → MoCl₄* + Cl*", "doubts": ["Some of these results are doubtful; see the notes after them."], "sort": "scission of its Mo–Cl bond", "bader_charge_of_the_gas's_atoms_at_its_end_e": -2.19, "reaction_energy_eV": {"r²SCAN+rVV10": -7.56, "rev-vdW-DF2": -6.98, "optB88-vdW": -6.85, "spread": "0.71 eV (9%)"}, "vibrations": "calculated", "notes_on_the_results": {"doubts": ["No barrier was found on the path to its product, so its rate is an upper limit."]}}, "notes_on_the_results": {"doubts": ["The search for poses also met a reacted state (MoCl₅ → MoCl₃* + Cl* + Cl*) at about -7.7 eV in r²SCAN+rVV10, below the bound molecule and every product on the surface that is given. No path to it is given, so the molecule may be held more firmly than these values and rates suggest."]}}}, "co_reactant_on_the_clean_surface": {"Mo(110)": {"cell": "1.12 nm², 64 atoms before the gas, 3×3 k-points and 510 eV", "whole_molecule": {"held_by": "2 bonds between its H and the face's Mo", "shortest_distances_Å": {"its H to the face's Mo": 1.88}, "its_most_stretched_bond": "H–H, by 17%", "bader_charge_of_the_bound_molecule_e": -0.17, "binding_energy_eV": {"r²SCAN+rVV10": -0.5, "rev-vdW-DF2": -0.4, "optB88-vdW": -0.35, "spread": "0.15 eV (30%)"}, "vibrations": "calculated", "desorption": {"log10_prefactor_per_second_at_400_C": 14.4, "log10_rate_constant_per_second": {"r²SCAN+rVV10": [10.2, 11.2, 11.7], "rev-vdW-DF2": [11.1, 11.9, 12.3], "optB88-vdW": [11.6, 12.3, 12.6], "spread": [1.4, 1.1, 0.9]}}}, "fastest_reaction_by_r²SCAN+rVV10_at_400_C": {"equation": "H₂ → H* + H*", "doubts": ["Some of these results are doubtful; see the notes after them."], "sort": "scission of its H–H bond", "lengths_at_its_top_Å": {"H–H, parting": 1.06}, "bader_charge_of_the_gas's_atoms_at_its_end_e": -0.98, "barrier_eV": {"r²SCAN+rVV10": 0.05, "rev-vdW-DF2": 0.07, "optB88-vdW": 0.08, "spread": "0.03 eV"}, "top_eV": {"r²SCAN+rVV10": -0.45, "rev-vdW-DF2": -0.34, "optB88-vdW": -0.27, "spread": "0.18 eV (40%)"}, "reaction_energy_eV": {"r²SCAN+rVV10": -1.62, "rev-vdW-DF2": -1.41, "optB88-vdW": -1.33, "spread": "0.29 eV (18%)"}, "vibrations": "calculated", "log10_prefactor_per_second_at_400_C": 13.0, "notes_on_the_results": {"doubts": ["By r²SCAN+rVV10 at 400 °C its H could return within a second, so its rate holds only if that H is carried off."]}}, "log10_rate_of_the_fastest_reaction_per_site_per_second": {"r²SCAN+rVV10": [6.2, 6.2, 6.1], "rev-vdW-DF2": [6.2, 6.1, 6.0], "optB88-vdW": [6.2, 6.0, 5.9], "spread": [0.0, 0.2, 0.2]}}}, "comparison": {"about": "These are calculated steps on ideal slabs, and no forecast of whether or where a film grows, even where the methods agree. A rule that we built on such steps called 22 of 50 published cases of selective deposition rightly (44%), where always saying “no selectivity” gets 25. What follows comes from the same states as the rates above. The precursor's uptake is how often an empty site gains it for at least a second. Where the bound molecule stays that long, every collision is assumed to count, less any that a calculated saddle before that state turns back. Otherwise it's the collisions times the chance of its likeliest reaction that leaves its central atom there. It has a range where a product can fall back or carry that atom off, or where the whole molecule, if it ignored its neighbours, would fill most sites but leaves within a second, as the further step that uses that state up takes a second or no time. Where r²SCAN+rVV10 has a by-product leave within that second, its calculated exit is the further step, and gives no range.", "log10_of_the_precursor's_uptake_on_Mo(110)_over_that_on_fluorinated HfO₂": {"r²SCAN+rVV10": [0.0, "0.0 to 1.9", "0.0 to 4.6"], "rev-vdW-DF2": ["0.0 to 2.1", "0.0 to 5.5", "0.0 to 7.6"], "optB88-vdW": [0.1, "0.0 to 3.3", "0.0 to 5.8"], "spread": [2.1, 3.6, 3.0]}, "at_400_C": "By r²SCAN+rVV10, on Mo(110) the precursor binds by 6.8 eV and stays, and is assumed to be taken up at every collision, which is an upper limit, as any barrier on its way in is left out. On fluorinated HfO₂ the precursor is taken up by reacting (MoCl₅ → MoCl₄* + Cl*), at about 10^2 s⁻¹, or at about 10^4 s⁻¹ if that product, which can fall back, is used up at once. On fluorinated HfO₂ that reaction may have an easier way than the one that is given, so the rate may be too low. Its calculated uptake is left undecided between the two by all 3 methods. It's over 1 s⁻¹ on both by r²SCAN+rVV10 and optB88-vdW."}, "run_times": {"about": "Measured hours of all the calculations that this pair draws on, most of which other records share. A card is a GPU.", "programs": ["dft", "dft", "PET-MAD-S 1.6.0", "simple-dftd3 1.7"], "r²SCAN+rVV10": {"core_hours": 382.62}, "rev-vdW-DF2": {"core_hours": 22.04}, "optB88-vdW": {"core_hours": 16.76}, "HSE06-D3(BJ)": {"core_hours": 38.7, "card_hours": 0.01}, "ωB97M-V": {"core_hours": 62.48}, "searches, and other runs": {"core_hours": 50.27, "card_hours": 0.06}}}